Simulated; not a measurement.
{"formula": "Y2IrGa", "space_group": "P2_1/m", "property": "optical response and colour of a metal", "method": {"name": "r²SCAN", "program": "dft", "known_error": "In our tests on 21 metals, its reflectance near 633 nm missed the measured one by 4 percentage points in the median, but by 19 to 28 in copper, TiN and AuAl₂, and in an earlier test by 38 in VN."}, "notes": ["The spectrum is that of independent particles, without local fields or spin–orbit coupling. The free electrons' damping isn't calculated, but taken as 0.1 eV. The transitions between bands are smeared by 0.1 eV, and their lifetimes, which would smooth peaks and dips, are left out.", "A reflectance is a flat surface's at normal incidence, and the colour is that of its mirror reflection in daylight. They and ε are means over polarisations. The film is free-standing and has that mean ε, and the sunlight is AM1.5G. The sphere is far smaller than the wavelength, and a value for a range is a mean over photon energy.", "The lowest plasmon is taken as the first energy at which ε₁ rises through zero with an ε₂ under 2, or under 5 if that zero is sharp. The strongest peak of energy loss can lie far higher. Over 8 eV ε₁ often grazes zero, so the plasmon can be many eV wide, and another zero could have counted. Its energy hasn't been tested against measurement."], "values": {"unscreened_plasma_energy_of_free_electrons_eV": 3.25, "least_unscreened_plasma_energy_over_polarisations_eV": 2.48, "polarisation_of_plasmon_and_onset": "in the direction in which the crystal conducts best", "lowest_plasmon_eV": 13.97, "interband_onset_eV": null, "reflectance_percent": {"450 nm": 46, "550 nm": 50, "633 nm": 54, "650 nm": 54}, "permittivity_at_633_nm": {"ε1": -3.1, "ε2": 15}, "interband_ε2": {"0.5 eV": 71, "0.75 eV": 46, "1 eV": 39, "1.25 eV": 26, "1.5 eV": 17, "2 eV": 15, "3 eV": 10, "5 eV": 6.5}, "plasmonic_quality_−ε1/ε2_at_633_nm": 0.21, "colour_CIELAB": {"L*": 76, "a*": 1, "b*": 5, "C*": 5}, "sunlight_absorbed_by_an_opaque_piece_percent": 41, "daylight_through_a_10_nm_film_percent": 32, "width_of_hyperbolic_range_eV": 0.0, "absorption_of_a_small_sphere_in_water_um2_per_um3": {"400 to 700 nm": 21, "700 to 1350 nm": 6.5}, "mean_interband_ε2_from_800_to_2500_nm": 37}, "structure": {"cell": {"a": 5.825, "b": 4.282, "c": 7.729, "beta": 110.79}, "sites": [["Y", "2e", 0.1813, 0.25, 0.4136], ["Y", "2e", 0.7301, 0.25, 0.938], ["Ir", "2e", 0.149, 0.25, 0.7842], ["Ga", "2e", 0.628, 0.25, 0.2895]], "relaxed_in": "r²SCAN", "starting_structure": "a calculated one from the Alexandria database"}, "ground_state": {"method": "r²SCAN", "program": "dft", "energy_above_hull_meV_per_atom": 35, "magnetic_order": "none"}, "notes_on_the_results": {"notes": ["The free electrons' plasma energy is 3.25 eV (3.6 at 50° from c, 3.5 along b and 2.5 at 29° from a). The plasmon is given for light polarised in the direction in which the crystal conducts best. That polarisation's ε₁ first rises through zero at 4.60 eV, but with an ε₂ of 5.9 that is too damped to count as a plasmon. The lowest zero that is sharp, or has little loss, is the plasmon at 13.97 eV.", "For light polarised in the direction in which the crystal conducts best, the ε₂ of the transitions between bands is already over 1 at 0.3 eV, the lowest energy that is looked at, so no onset is given. A clear window, in which it stays under 1 just above the plasmon, is looked for only where the plasmon lies under 5 eV.", "At 633 nm, depending on the polarisation, the reflectance runs from 50 to 56%, a contrast of 6 points.", "The absorption of a small sphere of it in water has no strong, clear peak between 0.5 and 5 eV, but rises to 62 μm² per μm³ by 5 eV. The sphere's plasmon needs ε₁ near −3.5 and a small ε₂.", "From 2.21 eV to 3.41 eV, ε₁ is negative for one polarisation and positive for another, and that is the widest of several such stretches. But to count as hyperbolic it has to be larger in size than ε₂ in both, and no such range is 0.05 eV wide. Within that stretch it comes nearest at 2.64 eV, where ε is −3.6 + 12i along b and 3.0 + 10i at 6° from a."]}, "run_times": {"this_property": ["r²SCAN single point with independent-particle optics (8 atoms, 324 k-points, 82 empty bands): 19 min on 4 vCPUs (AMD EPYC)."]}}